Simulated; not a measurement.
{"formula": "Na2Gd2Ti3O10", "space_group": "I4/mmm", "property": "orbital make-up of the electronic states", "method": {"name": "r²SCAN, with Löwdin's projections of the states", "program": "our DFT code", "known_error": "In our tests on 61 crystals, our DFT code and VASP agreed within 0.05 eV on a centre and 1 point on a share nine times in ten, but another choice of orbitals often changes a share by 10 to 60% of itself, and typically moves a centre by 0.1 eV, or by 0.3 for an early metal's d and 0.7 for a metal's p."}, "notes": ["Our DFT code projects the states on free atoms' orbitals, made orthogonal by Löwdin's method, and our own script averages over energy, so counts and shares are approximate.", "A shell's centre is the mean energy of the middle 80% of its filled states, over all its element's atoms, and its marks are the means around their 10% and 90% points. Its count includes its share of the bonds, so a formally empty shell has one too.", "What a shell has below the lowest energy that is counted, as in the 2s bands of N, O and F, is left out, so its count can be short.", "r²SCAN puts Gd's filled 4f states about 3 eV too high, and its empty ones too low.", "Energies are from the valence-band top, and states are counted down to −12 eV. A shell may have gaps between its marks, so its centre is a mean and needn't be a level. Weight in a distant band can pull a mark far out, and the centre too.", "The shares of the highest filled and the lowest empty state are means over any states that are degenerate with them. Those within 0.3 eV can differ, since a flatter band nearby can outweigh that state.", "The rest of the states lies in shells that aren't named, such as most elements' outer s, or in no orbital, as between the atoms. Most metals' empty p shells aren't projected on, so their neighbours' counts and shares take in part of that weight.", "The d shell of Gd is wide enough to take in part of the neighbours' states, so its weight in the filled states can be too high.", "These states are calculated without spin–orbit coupling, which would split Gd 4f.", "The remaining notes are on the crystal's structure and ground state.", "The gap in r²SCAN is typically 20 to 30% too narrow, by our tests.", "r²SCAN can choose the wrong magnetic order, or give one to a crystal that really has none."], "structure": {"cell": {"a": 3.796, "c": 28.355}, "sites": [["Na", "4e", 0, 0, 0.2878], ["Gd", "4e", 0, 0, 0.4245], ["Ti", "2a", 0, 0, 0], ["Ti", "4e", 0, 0, 0.146], ["O", "4c", 0, 0.5, 0], ["O", "4e", 0, 0, 0.0675], ["O", "4e", 0, 0, 0.2077], ["O", "8g", 0, 0.5, 0.1306]], "relaxed_in": "r²SCAN", "starting_structure": "a calculated one from the Materials Project"}, "values": {"filled_shells": {"Gd 5d": {"electrons_per_atom": 1.1, "centre_eV": -3.01, "lower_mark_eV": -4.6, "upper_mark_eV": -1.1}, "Gd 4f": {"electrons_per_atom": 7.1, "centre_eV": -3.63, "lower_mark_eV": -3.9, "upper_mark_eV": -3.3}, "Ti 3d": {"electrons_per_atom": 2.0, "centre_eV": -3.38, "lower_mark_eV": -4.6, "upper_mark_eV": -1.5}, "O 2p": {"electrons_per_atom": 4.9, "centre_eV": -2.37, "lower_mark_eV": -4.4, "upper_mark_eV": -0.7}}, "shares_within_0.3_eV_of_the_valence_band_top_percent": {"O 2p": 96, "Gd 5d": 2, "Gd 4f": 1, "the rest": 1}, "shares_within_0.3_eV_of_the_conduction_band_bottom_percent": {"Ti 3d": 89, "Gd 4f": 4, "Gd 5d": 4, "O 2p": 2}, "shares_of_the_highest_filled_state_percent": {"O 2p": 98, "Gd 4f": 1, "Gd 5d": 1, "the rest": 1}, "shares_of_the_lowest_empty_state_percent": {"Ti 3d": 93, "Gd 5d": 7}}, "ground_state": {"method": "r²SCAN", "program": "our DFT code", "energy_above_hull_meV_per_atom": 77, "magnetic_order": "antiferromagnetic"}, "run_times": {"this_property": ["Our DFT code, r²SCAN single point with density of states (34 atoms, 5×5×5 k-mesh, 11×11×11 k-mesh for the density of states, spin-polarised): 6.1 min on 16 vCPUs (AMD EPYC)."]}}